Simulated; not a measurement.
{"formula": "SrSn4", "space_group": "Cmcm", "property": "orbital make-up of the electronic states", "method": {"name": "r²SCAN, with Löwdin's projections of the states", "program": "our DFT code", "known_error": "In our tests on 61 crystals, our DFT code and VASP agreed within 0.05 eV on a centre and 1 point on a share nine times in ten, but another choice of orbitals often changes a share by 10 to 60% of itself, and typically moves a centre by 0.1 eV, or by 0.3 for an early metal's d and 0.7 for a metal's p."}, "notes": ["Our DFT code projects the states on free atoms' orbitals, made orthogonal by Löwdin's method, and our own script averages over energy, so counts and shares are approximate.", "A shell's centre is the mean energy of the middle 80% of its filled states, over all its element's atoms, and its marks are the means around their 10% and 90% points. Its count includes its share of the bonds, so a formally empty shell has one too.", "Energies are from the Fermi level, and states are counted down to −17 eV. A shell may have gaps between its marks, so its centre is a mean and needn't be a level. Weight in a distant band can pull a mark far out, and the centre too.", "Densities of states are of both spins, and are converged to about 5%, except beside narrow peaks and in dips. Those at the Fermi level are averaged over about 0.1 eV, so beside a steep edge they take in its tail.", "The rest of the states lies in shells that aren't named, such as most elements' outer s, or in no orbital, as between the atoms. Most metals' empty p shells aren't projected on, so their neighbours' counts and shares take in part of that weight.", "The empty d shell of Sr is projected on for the shares, and not for the counts.", "The d shell of Sr is wide enough to take in part of the neighbours' states, so its weight at the Fermi level can be too high.", "These states are calculated without spin–orbit coupling, which would split Sn 5p.", "The remaining notes are on the crystal's structure and ground state.", "r²SCAN puts grey tin, the reference for Sn, about 0.1 eV per atom too far below white tin, the metal (against the real difference in Mehl et al., arXiv:2010.07168). So a metal's formation energy can be about 0.1 eV too high for each Sn atom, as our fit to measured intermetallics also finds, with a wide scatter. That changes its energy above the hull only where elemental Sn is a competing phase."], "structure": {"cell": {"a": 4.616, "b": 17.553, "c": 7.158}, "sites": [["Sr", "4c", 0, 0.3877, 0.25], ["Sn", "4a", 0, 0, 0], ["Sn", "4c", 0, 0.5893, 0.25], ["Sn", "8f", 0, 0.1957, 0.0472]], "relaxed_in": "r²SCAN", "starting_structure": "a measured one from the Crystallography Open Database"}, "values": {"filled_shells": {"Sn 5s": {"electrons_per_atom": 1.6, "centre_eV": -6.9, "lower_mark_eV": -9.7, "upper_mark_eV": -2.5}, "Sn 5p": {"electrons_per_atom": 2.7, "centre_eV": -2.75, "lower_mark_eV": -7.5, "upper_mark_eV": -0.6}}, "states_at_the_fermi_level_per_eV_per_atom": 0.46, "mean_states_per_eV_per_atom_in_ranges_from_the_fermi_level": {"−1.5 to 0 eV": 0.48, "−0.3 to 0 eV": 0.48, "0 to 0.3 eV": 0.45, "0 to 1.5 eV": 0.47}, "shares_at_the_fermi_level_percent": {"Sn 5p": 70, "Sr 4d": 14, "Sn 5s": 13, "the rest": 4}, "states_at_the_fermi_level_per_eV_per_atom_of_its_element": {"Sr 4d": 0.32, "Sn 5s": 0.074, "Sn 5p": 0.4}}, "ground_state": {"method": "r²SCAN", "program": "our DFT code", "energy_above_hull_meV_per_atom": 69, "magnetic_order": "none"}, "notes_on_the_results": {"notes": ["Within 1.5 eV of the Fermi level the density of states, per eV and atom and averaged over about 0.1 eV, is highest (0.58) at −1.35 eV. Within 1.5 eV of the Fermi level it is lowest (0.40) at −0.55 eV."]}, "run_times": {"this_property": ["Our DFT code, r²SCAN single point with density of states, 2 runs (10 atoms, 320 k-points, 2,025-point k-mesh for the density of states): 35 to 47 s each on 16 vCPUs (AMD EPYC).", "Of these, the runs added for the analysis of the shells (methods run: r²SCAN) used 9.3 vCPU-minutes.", "Of these, the runs added for the analysis of the Fermi level (methods run: r²SCAN) used 13 vCPU-minutes.", "A calculation may also rest on runs that weren't added for it."]}}